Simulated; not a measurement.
{"formula": "TaNb2Pt3", "space_group": "Pmma", "property": "orbital make-up of the electronic states", "method": {"name": "r²SCAN, with Löwdin's projections of the states", "program": "our DFT code", "known_error": "In our tests on 61 crystals, our DFT code and VASP agreed within 0.05 eV on a centre and 1 point on a share nine times in ten, but another choice of orbitals often changes a share by 10 to 60% of itself, and typically moves a centre by 0.1 eV, or by 0.3 for an early metal's d and 0.7 for a metal's p."}, "notes": ["Our DFT code projects the states on free atoms' orbitals, made orthogonal by Löwdin's method, and our own script averages over energy, so counts and shares are approximate.", "A shell's centre is the mean energy of the middle 80% of its filled states, over all its element's atoms, and its marks are the means around their 10% and 90% points. Its count includes its share of the bonds, so a formally empty shell has one too.", "Energies are from the Fermi level, and states are counted down to −12 eV, or −17 for Ta 5d and Nb 4d. A shell may have gaps between its marks, so its centre is a mean and needn't be a level. Weight in a distant band can pull a mark far out, and the centre too.", "Densities of states are of both spins, and are converged to about 5%, except beside narrow peaks and in dips. Those at the Fermi level are averaged over about 0.1 eV, so beside a steep edge they take in its tail.", "The rest of the states lies in shells that aren't named, such as most elements' outer s, or in no orbital, as between the atoms. Most metals' empty p shells aren't projected on, so their neighbours' counts and shares take in part of that weight.", "These states are calculated without spin–orbit coupling, which would split Pt 5d and Ta 5d."], "structure": {"cell": {"a": 13.905, "b": 2.797, "c": 4.987}, "sites": [["Ta", "2e", 0.25, 0, 0.0046], ["Nb", "4i", 0.0814, 0, 0.3455], ["Pt", "2f", 0.25, 0.5, 0.5027], ["Pt", "4j", 0.0847, 0.5, 0.8452]], "relaxed_in": "r²SCAN", "starting_structure": "a calculated one from the Open Quantum Materials Database"}, "values": {"filled_shells": {"Ta 5d": {"electrons_per_atom": 3.9, "centre_eV": -2.93, "lower_mark_eV": -6.2, "upper_mark_eV": -0.6}, "Nb 4d": {"electrons_per_atom": 4.3, "centre_eV": -2.62, "lower_mark_eV": -6.0, "upper_mark_eV": -0.6}, "Pt 5d": {"electrons_per_atom": 8.8, "centre_eV": -4.3, "lower_mark_eV": -6.1, "upper_mark_eV": -2.1}}, "states_at_the_fermi_level_per_eV_per_atom": 0.44, "mean_states_per_eV_per_atom_in_ranges_from_the_fermi_level": {"−1.5 to 0 eV": 0.75, "−0.3 to 0 eV": 0.45, "0 to 0.3 eV": 0.47, "0 to 1.5 eV": 0.73}, "shares_at_the_fermi_level_percent": {"Nb 4d": 39, "Pt 5d": 30, "Ta 5d": 21, "the rest": 10}, "states_at_the_fermi_level_per_eV_per_atom_of_its_element": {"Ta 5d": 0.57, "Nb 4d": 0.52, "Pt 5d": 0.27}}, "ground_state": {"method": "r²SCAN", "program": "our DFT code", "energy_above_hull_meV_per_atom": 0, "magnetic_order": "none"}, "notes_on_the_results": {"notes": ["Within 1.5 eV of the Fermi level the density of states, per eV and atom and averaged over about 0.1 eV, is highest (0.99) at −1.35 eV. Within 1.5 eV of the Fermi level it is lowest (0.44) at +0.05 eV."]}, "run_times": {"this_property": ["Our DFT code, r²SCAN single point with density of states (12 atoms, 273 k-points, 1,495-point k-mesh for the density of states): 32 s on 16 vCPUs (AMD EPYC)."]}}